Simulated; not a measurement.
{"formula": "MgGe(PO4)2", "space_group": "C2/m", "property": "surface energy and band edges", "of": {"face": "(1 0 -1)", "termination": "O, with 3 O at 0.18 Å beneath it as cut"}, "method": {"name": "r²SCAN on a slab, with HSE06 for the band edges that are marked so", "program": "dft", "known_error": "In our tests on ten faces, ionisation energies were on average 0.4 eV off in HSE06 and 0.8 in r²SCAN, and up to 1.1 and 1.7 too low (MgO), and seven faces' affinities 0.3 and 0.4 eV off on average, and up to 0.9 and 1.2; the surface energy is untested."}, "notes": ["The band edges are the crystal's own, and leave out the face's states in the gap.", "The cut breaks 7.9 Mg–O (2.22 Å) and 3.9 Ge–O (1.83 Å) bonds per nm², for the two new faces together.", "The slab is bare and stoichiometric. A learned potential (PET-OMat) chose its cut and starting positions, from which r²SCAN relaxed it, with its middle held. A reconstruction may have been missed.", "The remaining notes are on the crystal's structure and ground state.", "The gap in r²SCAN is typically 20 to 30% too narrow, by our tests."], "values": {"surface_energy_J_per_m2": 0.81, "ionisation_energy_eV": 8.83, "electron_affinity_eV": 4.51, "ionisation_energy_hse06_eV": 9.71, "electron_affinity_hse06_eV": 4.19, "gap_at_face_eV": 3.25, "filled_surface_states_above_valence_top_eV": 0.65, "empty_surface_states_below_conduction_bottom_eV": 0.41, "tensile_surface_stress_averaged_over_directions_N_per_m": 1.4, "outer_atoms_move_out_from_slab_middle_A": {"O": 0.41}}, "structure": {"cell": {"a": 7.677, "b": 5.141, "c": 6.363, "beta": 91.11}, "sites": [["Mg", "2a", 0, 0, 0], ["Ge", "2c", 0, 0, 0.5], ["P", "4i", 0.3489, 0, 0.2656], ["O", "4i", 0.2349, 0, 0.4608], ["O", "4i", 0.2527, 0, 0.0609], ["O", "8j", 0.0312, 0.2522, 0.7204]], "relaxed_in": "r²SCAN", "starting_structure": "a calculated one, made by putting other elements into a structure from the Materials Project or the Crystallography Open Database and relaxing it with the learned potential PET-OMat", "slab": {"atoms": 96, "thickness_A": 19.8, "surface_cell": {"a": 5.14, "b": 9.88, "gamma": 90.0}}}, "ground_state": {"method": "r²SCAN", "program": "dft", "energy_above_hull_meV_per_atom": 29, "magnetic_order": "none"}, "run_times": {"this_property": ["The learned potential PET-OMat, first guess at the structure, which DFT may not use (12 atoms): 9 s on 4 vCPUs (AMD EPYC).", "The learned potential PET-OMat, screening and relaxations of candidate slabs, 3 runs (at most 128 atoms): from 2.6 min (1 face) to 11 min (13 faces) on 16 vCPUs, summing to 17 min.", "r²SCAN relaxation in a fixed cell, 6 runs (8 k-points, cell with vacuum): from 31 s (48 atoms, 8 steps) to 83 s (96 atoms, 7 steps) on 16 vCPUs (Intel Xeon), summing to 5.2 min.", "r²SCAN single point, 10 runs: from 12 s (24 atoms, 60 k-points) to 53 s (72 atoms, 15 k-points, cell with vacuum) on 16 vCPUs (Intel Xeon), summing to 4.6 min.", "r²SCAN single point, 2 runs (12 atoms): 9 s (100 k-points) and 10 s (120 k-points) on 4 vCPUs (Intel Xeon).", "r²SCAN single point with band energies, 3 runs (cell with vacuum): from 77 s (72 atoms, 10 k-points, bands at 22 k-points) to 2.1 min (96 atoms, 12 k-points, bands at 18 k-points) on 16 vCPUs (Intel Xeon), summing to 4.9 min.", "r²SCAN single point with band energies, 2 runs (12 atoms, bands at 1 k-point): 7 s (48 k-points) and 8 s (64 k-points) on 4 vCPUs (Intel Xeon).", "HSE06 single point with band energies (12 atoms, 48 k-points, bands at 2 k-points): 8 s on 16 vCPUs (AMD EPYC).", "HSE06 single point, 3 runs (6 k-points, cell with vacuum): from 46 s (48 atoms) to 3.0 min (60 atoms) on 16 vCPUs (Intel Xeon), summing to 5.5 min.", "Together these used 10 vCPU-hours.", "These runs were for 3 cuts of its faces together."]}}